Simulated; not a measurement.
{"formula": "Pd", "space_group": "P6_3/mmc", "property": "optical response and colour of a metal", "method": {"name": "r²SCAN", "program": "dft", "known_error": "In our tests on 21 metals, its reflectance near 633 nm missed the measured one by 4 percentage points in the median, but by 19 to 28 in copper, TiN and AuAl₂, and in an earlier test by 38 in VN."}, "notes": ["The spectrum is that of independent particles, without local fields or spin–orbit coupling. The free electrons' damping isn't calculated, but taken as 0.1 eV. The transitions between bands are smeared by 0.1 eV, and their lifetimes, which would smooth peaks and dips, are left out.", "A reflectance is a flat surface's at normal incidence, and the colour is that of its mirror reflection in daylight. They and ε are means over polarisations. The film is free-standing and has that mean ε, and the sunlight is AM1.5G. The sphere is far smaller than the wavelength, and a value for a range is a mean over photon energy.", "These are the figures of the magnetic order that is given, and can change much with that order. The plasma energy and colour can be far off if the moments are false.", "The lowest plasmon is taken as the first energy at which ε₁ rises through zero with an ε₂ under 2, or under 5 if that zero is sharp. The strongest peak of energy loss can lie far higher."], "caution": "The crystal's structure or ground state is in some doubt; see the notes after the results.", "structure": {"cell": {"a": 2.749, "c": 4.594}, "sites": [["Pd", "2c", "1/3", "2/3", 0.25]], "relaxed_in": "r²SCAN", "starting_structure": "a calculated one from the Open Quantum Materials Database"}, "values": {"unscreened_plasma_energy_of_free_electrons_eV": 6.58, "polarisation_of_plasmon_and_onset": "none, as they are those of the mean ε", "lowest_plasmon_eV": 7.86, "interband_onset_eV": null, "reflectance_percent": {"450 nm": 65, "550 nm": 66, "633 nm": 68, "650 nm": 69}, "permittivity_at_633_nm": {"ε1": -13, "ε2": 20}, "interband_ε2": {"0.5 eV": 77, "0.75 eV": 51, "1 eV": 38, "1.25 eV": 30, "1.5 eV": 24, "2 eV": 19, "3 eV": 11, "5 eV": 5.4}, "plasmonic_quality_−ε1/ε2_at_633_nm": 0.67, "colour_CIELAB": {"L*": 85, "a*": 1, "b*": 1, "C*": 2}, "sunlight_absorbed_by_an_opaque_piece_percent": 28, "daylight_through_a_10_nm_film_percent": 22, "width_of_hyperbolic_range_eV": 0.0, "absorption_of_a_small_sphere_in_water_um2_per_um3": {"400 to 700 nm": 15, "700 to 1350 nm": 3.6}, "mean_interband_ε2_from_800_to_2500_nm": 41}, "measured": ["Measured on Pd (Fm-3m): plasma energy 5.67 eV (from infrared Drude fit, optical).", "Measured on Pd (Fm-3m): plasma energy 5.5 eV."], "ground_state": {"method": "r²SCAN", "program": "dft", "energy_above_hull_meV_per_atom": 33, "magnetic_order": "ferromagnetic"}, "notes_on_the_results": {"notes": ["The free electrons' plasma energy is 6.58 eV (6.6 across c and 6.5 along c). With the transitions between bands, the lowest plasmon lies at 7.86 eV, where the mean ε₁ rises through zero and ε₂, with the free electrons' part, is 1.4. By axis, the lowest plasmons are: 7.88 eV across c and 7.84 eV along c.", "The mean ε₂ of the transitions between bands is already over 1 at 0.3 eV, the lowest energy that is looked at, so no onset is given. A clear window, in which it stays under 1 just above the plasmon, is looked for only where the plasmon lies under 5 eV.", "At 633 nm, depending on the polarisation, it reflects 71% across c and 62% along c, a contrast of 9 points.", "The absorption of a small sphere of it in water has no strong, clear peak between 0.5 and 5 eV, but rises to 98 μm² per μm³ by 5 eV. The sphere's plasmon needs ε₁ near −3.5 and a small ε₂.", "The remaining notes are on the crystal's structure and ground state.", "The crystal's relaxation began in space group Cmcm with 2 atoms in the primitive cell, and ended within 0.03 Å of the higher symmetry of space group P6_3/mmc.", "Another structure of this formula, a measured one (COD 9008478) in space group Fm-3m, lies 33 meV per atom below the crystal.", "DFT often gives a metal weak moments that the real one lacks, so this one's may not be real."]}, "run_times": {"this_property": ["r²SCAN single point with independent-particle optics (2 atoms, 6,912 k-points, 1,728-point k-mesh for the optics, 41 bands, k·p interpolation between the k-points, spin-polarised): 1.8 min on 4 vCPUs (AMD EPYC)."]}}